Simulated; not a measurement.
{"formula": "Tm6UO12", "space_group": "R-3", "property": "point defect", "of": {"defect": "C on O's site", "site": ["O", "18f", 0.0331, 0.1976, 0.8851]}, "method": {"name": "HSE06 supercell at one k-point, with the atoms held where r²SCAN left them after a search in PBEsol, and corrected for its size", "program": "VASP 6.6.1, with our DFT code for the band gap and the permittivities, and pydefect 0.10.1 for the correction"}, "notes": ["The remaining notes are on the crystal's structure and ground state.", "Tm is calculated as trivalent, with its 4f electrons held in the core, so their moment and levels are left out. Its PAW file is pslibrary's, regenerated with an added f projector that was set by agreement with VASP.", "Tm's empty 4f level may really lie below the conduction band, and narrow the gap.", "Where empty 5f levels set the gap, that in r²SCAN can be far narrower than a hybrid functional's, and we haven't tested it against measurement.", "With spin–orbit coupling a gap in r²SCAN is usually too narrow, so it needn't be nearer the real one than the gap without.", "The ground state's values with spin–orbit coupling are our DFT code's without it, plus the changes that VASP finds in r²SCAN, since our DFT code can't add it with our PAW files that hold 4f electrons in the core."], "caution": "Some of these results are doubtful; see the notes after them.", "values": {"host_band_gap_eV": 3.72, "stable_charges": null, "transition_levels": [{"charges": "+4/+3", "above_valence_band_eV": 2.04, "below_conduction_band_eV": 1.68}, {"charges": "+3/+1", "above_valence_band_eV": 2.65, "below_conduction_band_eV": 1.07}, {"charges": "+1/-1", "above_valence_band_eV": null, "below_conduction_band_eV": null}, {"charges": "-1/-2", "above_valence_band_eV": null, "below_conduction_band_eV": null}]}, "structure": {"cell": {"a": 9.787, "c": 9.18}, "sites": [["Tm", "18f", 0.0356, 0.2499, 0.6403], ["U", "3a", 0, 0, 0], ["O", "18f", 0.029, 0.2187, 0.3964], ["O", "18f", 0.0331, 0.1976, 0.8851]], "relaxed_in": "r²SCAN", "starting_structure": "a calculated one from the Open Quantum Materials Database"}, "ground_state": {"method": "r²SCAN", "program": "our DFT code", "energy_above_hull_meV_per_atom": 0, "magnetic_order_without_4f_moments": "none"}, "notes_on_the_results": {"notes": ["Charges from +4 to −2 were calculated, in a supercell of 76 atoms whose images lie 9.8 Å apart. There, at one mean-value k-point, away from Γ, VASP relaxed 22 defect structures with PBEsol, and then, with r²SCAN, the best at each charge that the defect held. A relaxation stops, often at its first step in the second functional, once it is predicted to gain under 4 meV more in the first or 8 meV in the second, and that gain is counted. One that runs out of steps may have up to 50 meV left. The size correction (after Kumagai and Oba) uses a static permittivity of 13.9 to 15.1 by axis. Of two sites it is on the one that is lowest at a charge of −2, by 1.94 eV in PBEsol. Its other charges were started only there, and on another site its levels may differ.", "VASP then ran HSE06 on seven of the defect's structures and on the perfect cell, with the atoms held. Those are the states that were stable in r²SCAN or might become so, and the hybrid hasn't tested any other charge. The valence-band top is the perfect cell's highest level, moved by r²SCAN's step from its k-point to the true top, and the gap of 3.7 eV is HSE06's by our DFT code. These values leave out spin–orbit coupling, which narrows the ground state's gap by 0.18 eV. The 4f electrons of Tm are held in the core, so any band edge, level or trapping that they would bring is left out.", "The study in r²SCAN has these doubts. At a charge of −1, but for the move of the conduction-band bottom to HSE06's, electrons are bound hardly more deeply than in the perfect crystal, if at all, and may lie on the host. So that charge isn't counted. At a charge of −2, but for the move of the conduction-band bottom to HSE06's, electrons are bound hardly more deeply than in the perfect crystal, if at all, and may lie on the host. So that charge isn't counted. Whether a charge more negative than +1 is stable isn't known, since that turns on an energy that this method can't give. The hybrid ran only on its structures, so a level beside a charge of −1 and −2 isn't settled here either.", "At a charge of 0 it was run only without spin, between two states that have spin. So a lower state there may have been missed, and the level that skips it isn't settled.", "As the Fermi level rises through the gap, the defect's charge seems to go from +4 to +3, then +1, then −1, then −2. (+4/+3) lies 2.04 eV above the valence-band top and 1.68 eV below the conduction-band bottom. (+3/+1) lies 2.65 eV above the valence-band top and 1.07 eV below the conduction-band bottom. It takes more than one electron at once (negative U), and there the charge +2 lies 0.28 eV higher. (+1/−1) isn't settled, and came out 2.76 eV above the valence-band top and 0.96 eV below the conduction-band bottom. It takes more than one electron at once (negative U), and there the charge 0 lies 0.14 eV higher. (−1/−2) isn't settled, and came out 3.36 eV above the valence-band top and 0.36 eV below the conduction-band bottom.", "Counting from the valence-band top, the study from r²SCAN's energies, in the same gap, has (+4/+3) at 1.81 eV; (+3/+1) at 2.50 eV; (+1/−1) at 2.73 eV; (−1/−2) at 3.31 eV. Not all of that study's levels are settled.", "At a charge of −2, it has 1 U at 1.98 Å and 2 Tm at 2.36 to 2.39 Å, where O had 1 U at 2.08 Å and 2 Tm at 2.30 Å. At a charge of −1, with one unpaired electron and 84% of the atoms' spin on one U and one C, it has 1 U at 2.01 Å and 2 Tm at 2.41 to 2.45 Å, where O had 1 U at 2.08 Å and 2 Tm at 2.30 Å. At a charge of +1, with one unpaired electron and 43% of the atoms' spin on one C, it has 1 O at 1.37 Å and 1 Tm at 2.41 Å, where O had 1 U at 2.08 Å and 2 Tm at 2.30 Å (of which 1 Tm is now 2.73 Å away and 1 U is now 2.36 Å away), and lies 0.7 Å off the site, and one O atom has moved 0.8 Å towards the defect's site. At a charge of +3, with one unpaired electron and 55% of the atoms' spin on one C and one U, it has 2 O at 1.36 to 1.41 Å and 1 Tm at 2.42 Å, where O had 1 U at 2.08 Å and 2 Tm at 2.30 Å (of which 1 Tm is now 3.59 Å away and 1 U is now 2.63 Å away), and lies 1.3 Å off the site, and one O atom has moved 0.8 Å towards the defect's site. At a charge of +4, it has 2 O at 1.31 Å, where O had 1 U at 2.08 Å and 2 Tm at 2.30 Å (of which 2 Tm are now 2.51 to 3.70 Å away and 1 U is now 2.71 Å away), and lies 1.4 Å off the site, and 2 O atoms have moved 0.7 to 0.9 Å towards the defect's site.", "At a charge of 0, HSE06 leaves a force of 0.8 eV/Å, net of any in the perfect cell, on an atom of a localised state that misses being stable by 0.14 eV, so that state might gain up to some tenths of an eV by relaxing.", "Much of the conduction-band bottom lies on U, whose 5f levels r²SCAN misplaces, so the defect's levels are less sure than usual.", "No charge more positive than +4 was calculated, though it may reach one, so a level may be missing. Only the nearest neighbours are listed, so longer bonds may be left out.", "HSE06 often makes so wide a gap too narrow, by a few tenths of an eV or, in the widest, by over 2 eV, so levels may lie further from one edge or both than is given, and one just inside the true gap may be missed.", "The remaining notes are on the crystal's structure and ground state.", "The ground state's band edges weren't searched for again with spin–orbit coupling, so its gap with that may be too wide."], "on_the_method": {"known_error": "Only two deep acceptors' levels were checked, which were 0.06 and 0.13 eV deeper than measured."}}, "run_times": {"this_property": ["Our DFT code, r²SCAN single point (19 atoms, 54 k-points): 11 s on 4 vCPUs (AMD EPYC).", "Our DFT code, HSE06 single point with band energies (19 atoms, 54 k-points, bands at 1 k-point): 93 s on 16 vCPUs (AMD EPYC).", "Our DFT code, r²SCAN single point with band energies (19 atoms, 100 k-points, bands at 4 k-points): 16 s on 4 vCPUs (AMD EPYC).", "Our DFT code, r²SCAN DFPT Γ-point phonons, permittivity and Born charges with their ground state (19 atoms, 81 k-points, 200-point k-mesh for the field's response in a reduced basis): 10 min on 16 vCPUs (AMD EPYC).", "pydefect, finite-size charge corrections, 31 runs: 2 to 3 s each on 4 vCPUs, summing to 69 s.", "Its runs, timed or not, include those on the perfect crystal, and the semilocal search for the defect's structures."]}}